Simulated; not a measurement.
{"formula": "Gd2VO4(AsO4)", "space_group": "I-4m2", "property": "effective masses", "method": {"name": "r²SCAN without spin–orbit coupling or phonons, as the bare bands' conductivity masses, averaged over each edge's carriers at 300 K", "program": "The DFT code and BoltzTraP2 26.3.1", "known_error": "We have no test on magnets or on bands as narrow as its holes', whose masses depend strongly on the functional, and whose real carriers often hop as small polarons."}, "notes": ["A carrier's mass is the harmonic mean over directions.", "The distance to the next band is the least at one k-point, among the states within 0.1 eV of the edge.", "A density-of-states mass is that of one band with both spins which would hold as many carriers.", "Spin–orbit coupling on its heavy atoms can change the masses markedly.", "The moments are held in their order, which a real crystal may have lost at 300 K. Another order, even of nearly the same energy, can halve or double a heavy mass.", "The remaining notes are on the crystal's structure and ground state.", "In a wide-gap oxide of Ti, V, Nb, Ta, Mo or W, the gap in r²SCAN is typically 0 to 15% below the measured edge of absorption, by our tests.", "r²SCAN can choose the wrong magnetic order, or give one to a crystal that really has none."], "caution": "The crystal's structure or ground state is in some doubt; see the notes after the results.", "values": {"electron_mass_mₑ": 2.4, "electron_masses_by_direction_mₑ": {"in the ab plane": 2.0, "along c": 3.7}, "electron_density_of_states_mass_mₑ": 1.5, "effective_density_of_conduction_states_at_300_K_per_cm3": 4.8e+19, "conduction_bottom_at": "Γ", "distance_to_the_next_conduction_band_of_its_spin_eV": 0.22, "distance_to_the_conduction_bottom_of_the_other_spin_eV": 0.07, "hole_mass_mₑ": 4.1, "hole_masses_by_direction_mₑ": {"in the ab plane": 3.3, "along c": 7.7}, "hole_density_of_states_mass_mₑ": 7.8, "effective_density_of_valence_states_at_300_K_per_cm3": 5.5e+20, "valence_top_at": "Γ", "distance_to_the_next_valence_band_of_its_spin_eV": 0.0, "distance_to_the_valence_top_of_the_other_spin_eV": 0.0}, "structure": {"cell": {"a": 7.185, "c": 6.351}, "sites": [["Gd", "2a", 0, 0, 0], ["Gd", "2c", 0, 0.5, 0.25], ["V", "2b", 0, 0, 0.5], ["As", "2d", 0, 0.5, 0.75], ["O", "8i", 0.1822, 0, 0.6726], ["O", "8i", 0.32, 0, 0.079]], "relaxed_in": "r²SCAN", "starting_structure": "a calculated one, made by putting other elements into a structure from the Materials Project or the Crystallography Open Database and relaxing it with the learned potential PET-OMat"}, "ground_state": {"method": "r²SCAN", "program": "dft", "energy_above_hull_meV_per_atom": 0, "magnetic_order": "ferrimagnetic", "kind_of_order_is_decided_in_this_method": false}, "notes_on_the_results": {"notes": ["The remaining notes are on the crystal's structure and ground state.", "The magnetic order is undecided, since the lowest states are too close to rank with confidence. Its opposed Gd moments are equal, as in an antiferromagnet, and it counts as ferrimagnetic only because no symmetry relates their sites."]}, "run_times": {"this_property": ["r²SCAN single point with band energies, 5 runs (12 atoms, 256 k-points, spin-polarised): from 9 s (bands at 40 k-points) to 62 s (bands at 252 k-points) on 16 vCPUs, summing to 3.2 min.", "r²SCAN single point with band energies (12 atoms, 256 k-points, bands at 9 k-points, spin-polarised): 50 s on 4 vCPUs (Intel Xeon).", "BoltzTraP2, band interpolation and Boltzmann transport (12 atoms, 16 bands, 498 irreducible k-points): 25 s on 4 vCPUs (Intel Xeon).", "Together these used 56 vCPU-minutes."]}}